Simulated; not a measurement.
{"formula": "Hf4FeRu3", "space_group": "Pmmm", "property": "magnetocrystalline anisotropy and orbital moments", "method": {"name": "r²SCAN with spin–orbit coupling, in the projected form, by second variation, summed by tetrahedra", "program": "dft", "known_error": "On 20 ferromagnetic metals in our tests, given their measured structures and orders, it had the measured easy direction for 16 and the anisotropy constant within a factor of two for 10, but another order can reverse its sign. r²SCAN has no unique form for spins that can tilt. On 60 random magnets with small cells, in the DFT code but with smearing, older PAW data and coarser k-meshes, the spin–orbit part in its multicollinear form, which we trust less, differed from the projected form's by a median of 21%, and had the other sign for 6. In the projected form, second variation came within 10% of self-consistent runs for 56 of the 58 of those that had both."}, "notes": ["With so heavy an element, second variation can be a third off a self-consistent result.", "The anisotropy is for 0 K, and includes the dipolar energy. We haven't tested the orbital moments against measurements.", "An element's sites are numbered as they come in the structure.", "The remaining notes are on the crystal's structure and ground state.", "r²SCAN puts the magnetic metals Cr, Fe and Co too low in energy beside many of their compounds, so one that has been made can seem unstable, most of all where that element is among its competing phases.", "r²SCAN can give a metal moments that are too large, or that the real one lacks, and can choose the wrong order."], "values": {"anisotropy_constant_MJ_per_m3": 0.11, "anisotropy_energy_meV_per_magnetic_atom": 0.093, "easy_axis": "b", "hard_axis": "a", "direction_is_clear_of_the_k_point_error": true, "orbital_moments_μB": {"spins along b": {"Hf3": -0.005, "Fe": 0.006}, "spins along c": {"Hf3": -0.005, "Fe": 0.011}}}, "structure": {"cell": {"a": 3.22, "b": 4.535, "c": 9.066}, "sites": [["Hf", "1a", 0, 0, 0], ["Hf", "1c", 0, 0, 0.5], ["Hf", "2r", 0, 0.5, 0.2447], ["Fe", "1f", 0.5, 0.5, 0], ["Ru", "1h", 0.5, 0.5, 0.5], ["Ru", "2s", 0.5, 0, 0.2489]], "relaxed_in": "r²SCAN", "starting_structure": "a calculated one from the Alexandria database"}, "ground_state": {"method": "r²SCAN", "program": "dft", "energy_above_hull_meV_per_atom": 22, "magnetic_order": "antiferromagnetic"}, "notes_on_the_results": {"notes": ["In the calculated order, spins are parallel out to 3.22 Å, and opposed in all of the Fe–Fe pairs at 4.54 Å and in all at 5.56 Å. The real crystal's pattern can be another.", "Spin–orbit coupling is added to the collinear state by second variation. In r²SCAN the spin moments within atomic spheres are Hf3 ±0.07, Fe ±1.10 μB.", "The easiest direction is b. Spins along c cost 0.093 meV per magnetic atom more, and along a, the hardest, 0.132. The barrier between the first two is K = 0.112 MJ/m³, to within about 0.028 from the k-points and how they are summed.", "In meV per magnetic atom, the energy along c less that along b is made of +0.074 from spin–orbit coupling in second variation with smearing, +0.018 from removing the smearing and +0.000 from the dipolar fields between the atoms (without a sample's shape). Half the change in each element's spin–orbit energy is Hf +0.079, Fe +0.008, Ru −0.007. That splits what two elements cause together equally between them, and would add up to the first part if second order were exact.", "Orbital moments are means over a site's atoms, projected on orthogonalised (Löwdin) atomic orbitals, in second variation, and positive where parallel to the atom's spin.", "The dipolar part is summed over the spin density of the run without spin–orbit coupling. It leaves out each atom's field on itself, taking an atom to be all the points that lie nearest to it.", "In its projected form, r²SCAN sees the spin density only along the direction that is being tested, so a tilt of the spins away from that direction has no exchange field.", "The finest k-mesh has 1,152 points. The directions' energies are summed on it by tetrahedra, which have no smearing but converge more slowly with the k-mesh. The density, the spin and orbital moments and the elements' shares have a Gaussian smearing of 0.1 eV. The PAW data and the cutoff, of 561 eV, are the defaults of the DFT code."]}, "run_times": {"this_property": ["r²SCAN single point (16 atoms, 144 k-points, spin-polarised): 52 s on 8 vCPUs (Intel Xeon).", "NumPy and SciPy, dipolar sum over the spin density: 8 s on 8 vCPUs (Intel Xeon).", "r²SCAN single point with force-theorem magnetic anisotropy, continued from the converged state (16 atoms, 144 k-points, 1,152-point k-mesh for the non-self-consistent bands, spin-polarised): 17 min on 8 vCPUs (Intel Xeon).", "Together these used 2.4 vCPU-hours."]}}